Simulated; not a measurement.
{"subject": "A step of wet etching: the Si–O bond of SiH₂(OH)–OSiH₃, attacked in water by water, with 3 further water molecules", "context": "The cluster is a free molecule that stands for one site of hydrogen silsesquioxane, with no lattice to hold it. The etchant is met in rinses and every aqueous bath. Clusters and etchants are crossed systematically, so this needn't be a workable etch, and one step's rate isn't a film's etch rate.", "cluster_smiles": "O[SiH2:1][O:2][SiH3]", "etchant_smiles": "[OH2:3]", "numbered_atoms": "1 is the centre, 2 leaves it, and 3 or an atom like it attacks. Protons on N, O, S and halogens are free to move, so the names are of the starting forms.", "total_charge": 0, "method": {"search": "A learned potential (OrbMol-v2), with a correction for the solvent that we fitted to DFT, searched at random for the complexes, intermediates and saddles, with protons passing directly or by way of the other molecules. It kept only paths on which the named etchant breaks the named bond, though a water may bind the centre too, and which leave the cluster's other bonds whole. So an attack by another of the molecules, on another bond or on a capping group may be faster. Most of that search ran on a quicker network that we taught to copy the potential, which then refined the lowest. All structures are closed shells, so no path by way of radicals, or of the solid's own electrons and holes, was searched.", "structures_and_vibrations": "B3LYP-D4 in PySCF, in a C-PCM continuum of water with SMD's radii (but at least 2 Å for metals), then converged the lowest candidates, followed each saddle downhill to both its ends by relaxations in short steps, and gave the vibrations, by differences of its forces. Its basis is def2-SVP on H to F, and def2-TZVP on heavier atoms without the main groups' f functions, with diffuse functions on N, chalcogens and halogens. Every structure, vibration and energy here is from DFT or beyond. ", "energies": "Final energies are single points by PySCF, in the def2-TZVPD basis with density fitting, in SMD's continuum of water at 25 °C, with SMD18's radii for Br and I and at least 2 Å for each metal. Elements past Kr have def2's scalar-relativistic core potentials, and there is no other relativity, no spin–orbit coupling and no counterpoise correction. The second continuum is C-PCM, with 1.2 times the van der Waals radii (1.32 Å for H, and at least 2.4 Å for metals) and no surface tensions. The values in a vacuum are on the same structures. There most ions with two or more negative charges don't bind their last electrons, which only the basis holds in. CCSD(T) is a composite estimate of its basis limit in a vacuum, with ωB97M-V's solvation energy added: Hartree–Fock in quadruple zeta, MP2's correlation extrapolated from triple and quadruple zeta (both by PySCF), and Psi4's DLPNO-CCSD(T) less its local MP2 in triple zeta, with its normal cut-offs, but for a tight one on pairs and looser ones on triples. The bases are jun-cc-pV(n+d)Z for H, B to F and Al to Cl, cc-pwCVnZ for the d block, and aug-cc-pwCVnZ less its highest diffuse shell for the heavier p block, with core potentials from Cu on. The d block's outer cores and the heavier p block's d shells are correlated, and other cores are frozen. On 14 small reactions of ours, the local approximation was 0.014 eV (0.6% of their mean size) from canonical CCSD(T) on average, and at most 0.04 eV (3%), and bound every complex a little too weakly.", "charges_and_bond_orders": "Charges, Wiberg's bond orders (both in intrinsic atomic orbitals) and frontier levels are ωB97M-V's in SMD. Atoms are numbered by their lines in that point's own structure, and angles are in degrees.", "free_energies": "A free energy adds to each method's energy the zero-point and thermal terms of a rigid rotor and harmonic oscillator, with Grimme's free-rotor entropy for soft modes, at 1 mol/L. Each state is the lowest arrangement that was found for it, with no symmetry number or entropy of conformers, so values are for one bond. Changes of conformer and of hydrogen bonds, the moves of protons away from an intermediate's centre or within the reactants' and products' complexes, and a metal's uptake of water are all taken to be fast.", "barriers_and_rates": "The barrier is the largest rise in free energy along the path, from the separate reactants, their complex, or any intermediate that is reached before that rise's top. B3LYP-D4, with estimated thermal terms, judges which minima off the path are so reached. But where such a minimum seemed deep enough to raise the barrier, and its way in lay within about 30 kJ/mol of that top, ωB97M-V at 25 °C settles it for all methods. Every method's barrier is along the path that is lowest by ωB97M-V, which needn't be its own lowest. Rates are Eyring's, with no tunnelling or recrossing. The continuum is that of pure water at 25 °C at every temperature, which is a rough stand-in for a hot or concentrated bath, and its own entropy is counted in the energy. Bringing molecules together costs a gas's entropy here, so a barrier from the separate reactants probably grows too fast with temperature, by roughly 15 kJ/mol in 100 K, and these rates give no reliable activation energy."}, "known_errors": "These calculations missed their check against measurements, in every method. On 31 measured rates of molecules in water, ωB97M-V's barriers are 13 kJ/mol (17%) off on average, which is over a hundredfold in rate. It orders 49 of 53 clearly different pairs of molecules' rates rightly, but its differences are about as far off as the measured ones are large. Against 19 etch rates of Si, Ge and their compounds, each taken as one site's barrier, it's 27 kJ/mol (30%) off, and orders only 16 of 21 clear pairs rightly, so it doesn't predict selectivities. Its 22 activation energies are 30 kJ/mol (51%) too low on average. No molecule tested an oxidation, fluoride's attack on Si, or any bond of Si or Ge but Si–O, and nothing tested HfO₂, ZrO₂, a low-k film or any III–V compound but AlN. For Si–O bonds, ωB97M-V's barriers are 13 kJ/mol (19%) too high on average for four methylsiloxanes with H₃O⁺ and OH⁻, but 30 (30%) too low against six etch rates of silica. In our own tests, three new searches in place of the one, with an earlier and less thorough way of following them up, moved 102 barriers by 4 kJ/mol (6%) on average, 13 of them by over 10, and by at most 26. Converging and vibrating the structures again in a triple-zeta basis on every atom moved 21 smaller cases' barriers by 1.2 kJ/mol (1.4%) on average, and by at most 4. The forces leave out the grid's response. Adding it, on a finer grid, moved 34 structures' free energies by 0.3 kJ/mol on average (0.4% of a typical barrier), and by at most 3.", "separate_reactants": {"about": "The zero of every level is the cluster alone at 1 mol/L, and the etchant together with its waters at 13.8 mol/L, which is pure water's 55.3 shared among such clusters, each in the continuum.", "cluster": {"centre": "Si2", "centre's_charge": 1.41, "centre's_neighbours": [{"atoms": "Si2–O3", "group": "O(Si), which leaves", "length_ang": 1.636, "bond_order": 0.73, "charge": -1.02, "hydrogen_bonds_accepted": 0}, {"atoms": "Si2–O1", "group": "OH", "length_ang": 1.65, "bond_order": 0.77, "charge": -0.91, "hydrogen_bonds_accepted": 0, "angle_from_the_leaving_atom": 112}, {"atoms": "Si2–H6", "group": "H", "length_ang": 1.478, "bond_order": 0.87, "charge": -0.2, "angle_from_the_leaving_atom": 107}, {"atoms": "Si2–H7", "group": "H", "length_ang": 1.476, "bond_order": 0.88, "charge": -0.2, "angle_from_the_leaving_atom": 110}], "highest_filled_eV": -10.91, "lowest_empty_eV": 0.917, "imaginary_modes_counted_as_real_per_cm": ["26i"]}, "etchant_with_its_waters": {"molecules": "4 H₂O", "highest_filled_eV": -11.552}}, "mechanism": "associative: the centre takes a new group, and the bond breaks afterwards", "lowest_path_found": [{"point": "the reactants' complex", "molecules": "Si₂H₆O₂ + 4 H₂O", "free_energy_at_25_C_kJ_per_mol": {"ωB97M-V": 18.1, "PBE0-D3(BJ)": 12.9, "r²SCAN-D4": 13.0, "LC-ωPBE-D3(BJ)": 16.4, "CCSD(T)": 20.6, "ωB97M-V in C-PCM": 18.9}, "energy_without_thermal_terms_by_ωB97M-V_kJ_per_mol": -29.0, "centre": "Si2", "centre's_charge": 1.39, "centre's_neighbours": [{"atoms": "Si2–O3", "group": "O(Si), which leaves", "length_ang": 1.638, "bond_order": 0.72, "charge": -1.02, "hydrogen_bonds_accepted": 0}, {"atoms": "Si2–O1", "group": "OH", "length_ang": 1.644, "bond_order": 0.77, "charge": -0.91, "hydrogen_bonds_accepted": 1, "angle_from_the_leaving_atom": 111}, {"atoms": "Si2–H10", "group": "H", "length_ang": 1.478, "bond_order": 0.88, "charge": -0.2, "angle_from_the_leaving_atom": 107}, {"atoms": "Si2–H11", "group": "H", "length_ang": 1.478, "bond_order": 0.88, "charge": -0.2, "angle_from_the_leaving_atom": 110}]}, {"point": "saddle 1", "what": "Between the two ends of its descents, Si2–O8 forms, H19 moves from O7 to O6 and H22 moves from O8 to O7.", "unstable_mode_per_cm": "711i", "that_mode_mostly_changes": ["O7–H19", "O6–H19"], "free_energy_at_25_C_kJ_per_mol": {"ωB97M-V": 79.2, "PBE0-D3(BJ)": 69.7, "r²SCAN-D4": 62.4, "LC-ωPBE-D3(BJ)": 75.4, "CCSD(T)": 89.8, "ωB97M-V in C-PCM": 84.6}, "energy_without_thermal_terms_by_ωB97M-V_kJ_per_mol": 38.3, "note": "By ωB97M-V, with the thermal terms, it lies under a neighbouring minimum, and so is no barrier from that side.", "centre": "Si2", "centre's_charge": 1.36, "centre's_neighbours": [{"atoms": "Si2–O3", "group": "O(Si), which leaves", "length_ang": 1.792, "bond_order": 0.53, "charge": -1.06, "hydrogen_bonds_accepted": 0}, {"atoms": "Si2–O1", "group": "OH", "length_ang": 1.716, "bond_order": 0.64, "charge": -0.88, "hydrogen_bonds_accepted": 1, "angle_from_the_leaving_atom": 92}, {"atoms": "Si2–O8", "group": "OH", "length_ang": 1.83, "bond_order": 0.5, "charge": -0.87, "hydrogen_bonds_accepted": 1, "angle_from_the_leaving_atom": 177}, {"atoms": "Si2–H10", "group": "H", "length_ang": 1.495, "bond_order": 0.83, "charge": -0.25, "angle_from_the_leaving_atom": 92}, {"atoms": "Si2–H11", "group": "H", "length_ang": 1.486, "bond_order": 0.83, "charge": -0.25, "angle_from_the_leaving_atom": 91}], "other_changing_bonds": [{"atoms": "O6–H19", "length_ang": 1.214, "bond_order": 0.42}, {"atoms": "O7–H19", "length_ang": 1.206, "bond_order": 0.42}, {"atoms": "O7–H22", "length_ang": 1.059, "bond_order": 0.6}, {"atoms": "O8–H22", "length_ang": 1.448, "bond_order": 0.24}]}, {"point": "intermediate 1", "what": "an adduct", "molecules": "Si₂H₇O₃⁻ + H₃O⁺ + 2 H₂O", "free_energy_at_25_C_kJ_per_mol": {"ωB97M-V": 86.4, "PBE0-D3(BJ)": 77.4, "r²SCAN-D4": 70.2, "LC-ωPBE-D3(BJ)": 84.9, "CCSD(T)": 94.2, "ωB97M-V in C-PCM": 91.3}, "energy_without_thermal_terms_by_ωB97M-V_kJ_per_mol": 23.3, "centre": "Si2", "centre's_charge": 1.36, "centre's_neighbours": [{"atoms": "Si2–O3", "group": "O(Si), which leaves", "length_ang": 1.842, "bond_order": 0.44, "charge": -0.98, "hydrogen_bonds_accepted": 1}, {"atoms": "Si2–O1", "group": "OH", "length_ang": 1.71, "bond_order": 0.66, "charge": -0.88, "hydrogen_bonds_accepted": 1, "angle_from_the_leaving_atom": 88}, {"atoms": "Si2–O8", "group": "OH", "length_ang": 1.711, "bond_order": 0.66, "charge": -0.88, "hydrogen_bonds_accepted": 1, "angle_from_the_leaving_atom": 87}, {"atoms": "Si2–H10", "group": "H", "length_ang": 1.543, "bond_order": 0.77, "charge": -0.31, "angle_from_the_leaving_atom": 179}, {"atoms": "Si2–H11", "group": "H", "length_ang": 1.502, "bond_order": 0.79, "charge": -0.26, "angle_from_the_leaving_atom": 88}]}, {"point": "saddle 2", "what": "Between the two ends of its descents, Si2–O3 breaks and H17 moves from O6 to O3.", "unstable_mode_per_cm": "565i", "that_mode_mostly_changes": ["O3–H17", "O6–H17"], "free_energy_at_25_C_kJ_per_mol": {"ωB97M-V": 79.1, "PBE0-D3(BJ)": 70.6, "r²SCAN-D4": 63.5, "LC-ωPBE-D3(BJ)": 77.1, "CCSD(T)": 87.0, "ωB97M-V in C-PCM": 81.5}, "energy_without_thermal_terms_by_ωB97M-V_kJ_per_mol": 24.3, "note": "By ωB97M-V, with the thermal terms, it lies under a neighbouring minimum, and so is no barrier from that side.", "centre": "Si2", "centre's_charge": 1.36, "centre's_neighbours": [{"atoms": "Si2–O3", "group": "O(Si), which leaves", "length_ang": 1.907, "bond_order": 0.39, "charge": -0.92, "hydrogen_bonds_accepted": 1}, {"atoms": "Si2–O1", "group": "OH", "length_ang": 1.7, "bond_order": 0.67, "charge": -0.88, "hydrogen_bonds_accepted": 1, "angle_from_the_leaving_atom": 86}, {"atoms": "Si2–O8", "group": "OH", "length_ang": 1.7, "bond_order": 0.67, "charge": -0.88, "hydrogen_bonds_accepted": 1, "angle_from_the_leaving_atom": 86}, {"atoms": "Si2–H10", "group": "H", "length_ang": 1.532, "bond_order": 0.79, "charge": -0.29, "angle_from_the_leaving_atom": 179}, {"atoms": "Si2–H11", "group": "H", "length_ang": 1.496, "bond_order": 0.8, "charge": -0.25, "angle_from_the_leaving_atom": 85}], "other_changing_bonds": [{"atoms": "O3–H17", "length_ang": 1.217, "bond_order": 0.41}, {"atoms": "O6–H17", "length_ang": 1.199, "bond_order": 0.43}]}, {"point": "the products' complex", "molecules": "SiH₄O₂ + SiH₄O + 3 H₂O", "free_energy_at_25_C_kJ_per_mol": {"ωB97M-V": 25.0, "PBE0-D3(BJ)": 19.3, "r²SCAN-D4": 17.9, "LC-ωPBE-D3(BJ)": 25.4, "CCSD(T)": 29.1, "ωB97M-V in C-PCM": 27.8}, "energy_without_thermal_terms_by_ωB97M-V_kJ_per_mol": -25.4, "centre": "Si2", "centre's_charge": 1.37, "centre's_neighbours": [{"atoms": "Si2–O3", "group": "OH(Si), which leaves", "length_ang": 3.615, "bond_order": 0, "charge": -0.9, "hydrogen_bonds_accepted": 1}, {"atoms": "Si2–O1", "group": "OH", "length_ang": 1.645, "bond_order": 0.78, "charge": -0.94, "hydrogen_bonds_accepted": 0}, {"atoms": "Si2–O6", "group": "OH", "length_ang": 1.652, "bond_order": 0.75, "charge": -0.92, "hydrogen_bonds_accepted": 1}, {"atoms": "Si2–H10", "group": "H", "length_ang": 1.475, "bond_order": 0.9, "charge": -0.19}, {"atoms": "Si2–H11", "group": "H", "length_ang": 1.484, "bond_order": 0.86, "charge": -0.22}]}], "barrier": {"at_25_C_kJ_per_mol": {"ωB97M-V": 86.4, "PBE0-D3(BJ)": 77.4, "r²SCAN-D4": 70.2, "LC-ωPBE-D3(BJ)": 84.9, "CCSD(T)": 94.2, "ωB97M-V in C-PCM": 91.3}, "range_over_the_methods_kJ_per_mol": 24.0, "that_range_as_percent_of_ωB97M-V's_barrier": 28, "by_ωB97M-V_it_runs": "from the separate reactants to intermediate 1", "its_parts_by_ωB97M-V_kJ_per_mol": {"energy_in_a_vacuum": 30.5, "the_continuum": -7.2, "zero_point_energy": 13.2, "thermal_enthalpy": -6.0, "minus_T_times_entropy": 55.9}, "the_same_rise_by_the_structures'_B3LYP-D4_kJ_per_mol": 90.9}, "rates": [{"celsius": 25, "barrier_by_ωB97M-V_kJ_per_mol": 86.4, "log10_of_the_rate_per_second_in_pure_water": {"ωB97M-V": -2.3, "PBE0-D3(BJ)": -0.8, "r²SCAN-D4": 0.5, "LC-ωPBE-D3(BJ)": -2.1, "CCSD(T)": -3.7, "ωB97M-V in C-PCM": -3.2}}, {"celsius": 80, "barrier_by_ωB97M-V_kJ_per_mol": 96.6, "log10_of_the_rate_per_second_in_pure_water": {"ωB97M-V": -1.4, "PBE0-D3(BJ)": -0.1, "r²SCAN-D4": 1.0, "LC-ωPBE-D3(BJ)": -1.2, "CCSD(T)": -2.6, "ωB97M-V in C-PCM": -2.1}}, {"celsius": 160, "barrier_by_ωB97M-V_kJ_per_mol": 111.5, "log10_of_the_rate_per_second_in_pure_water": {"ωB97M-V": -0.5, "PBE0-D3(BJ)": 0.6, "r²SCAN-D4": 1.5, "LC-ωPBE-D3(BJ)": -0.3, "CCSD(T)": -1.4, "ωB97M-V in C-PCM": -1.1}}], "another_path": {"mechanism": "associative: the centre takes a new group, and the bond breaks afterwards", "points": ["the reactants' complex", {"point": "saddle 3", "what": "Between the two ends of its descents, Si2–O7 forms.", "unstable_mode_per_cm": "30i", "that_mode_mostly_changes": ["Si2–O7"], "free_energy_at_25_C_kJ_per_mol": {"ωB97M-V": 43.0, "PBE0-D3(BJ)": 45.5, "r²SCAN-D4": 42.4, "LC-ωPBE-D3(BJ)": 47.7, "CCSD(T)": 46.7, "ωB97M-V in C-PCM": 42.5}, "energy_without_thermal_terms_by_ωB97M-V_kJ_per_mol": -9.2, "centre": "Si2", "centre's_charge": 1.37, "centre's_neighbours": [{"atoms": "Si2–O3", "group": "O(Si), which leaves", "length_ang": 1.688, "bond_order": 0.65, "charge": -1.03, "hydrogen_bonds_accepted": 0}, {"atoms": "Si2–O1", "group": "OH", "length_ang": 1.68, "bond_order": 0.69, "charge": -0.88, "hydrogen_bonds_accepted": 1, "angle_from_the_leaving_atom": 101}, {"atoms": "Si2–O7", "group": "OH₂", "length_ang": 2.294, "bond_order": 0.22, "charge": -0.75, "hydrogen_bonds_accepted": 0, "angle_from_the_leaving_atom": 176}, {"atoms": "Si2–H10", "group": "H", "length_ang": 1.474, "bond_order": 0.86, "charge": -0.22, "angle_from_the_leaving_atom": 102}, {"atoms": "Si2–H11", "group": "H", "length_ang": 1.471, "bond_order": 0.87, "charge": -0.21, "angle_from_the_leaving_atom": 100}]}, {"point": "intermediate 2", "what": "an adduct", "molecules": "Si₂H₈O₃ + 3 H₂O", "free_energy_at_25_C_kJ_per_mol": {"ωB97M-V": 41.6, "PBE0-D3(BJ)": 43.5, "r²SCAN-D4": 40.3, "LC-ωPBE-D3(BJ)": 45.8, "CCSD(T)": 45.5, "ωB97M-V in C-PCM": 41.1}, "energy_without_thermal_terms_by_ωB97M-V_kJ_per_mol": -10.0, "centre": "Si2", "centre's_charge": 1.36, "centre's_neighbours": [{"atoms": "Si2–O3", "group": "O(Si), which leaves", "length_ang": 1.699, "bond_order": 0.63, "charge": -1.04, "hydrogen_bonds_accepted": 0}, {"atoms": "Si2–O1", "group": "OH", "length_ang": 1.684, "bond_order": 0.69, "charge": -0.88, "hydrogen_bonds_accepted": 1, "angle_from_the_leaving_atom": 99}, {"atoms": "Si2–O7", "group": "OH₂", "length_ang": 2.203, "bond_order": 0.26, "charge": -0.74, "hydrogen_bonds_accepted": 0, "angle_from_the_leaving_atom": 177}, {"atoms": "Si2–H10", "group": "H", "length_ang": 1.476, "bond_order": 0.85, "charge": -0.22, "angle_from_the_leaving_atom": 100}, {"atoms": "Si2–H11", "group": "H", "length_ang": 1.472, "bond_order": 0.86, "charge": -0.21, "angle_from_the_leaving_atom": 99}]}, {"point": "saddle 4", "what": "Between the two ends of its descents, H19 moves from O7 to O5.", "unstable_mode_per_cm": "460i", "that_mode_mostly_changes": ["O7–H19", "O5–H19"], "free_energy_at_25_C_kJ_per_mol": {"ωB97M-V": 81.7, "PBE0-D3(BJ)": 74.7, "r²SCAN-D4": 69.4, "LC-ωPBE-D3(BJ)": 78.0, "CCSD(T)": 92.1, "ωB97M-V in C-PCM": 89.0}, "energy_without_thermal_terms_by_ωB97M-V_kJ_per_mol": 35.8, "note": "By ωB97M-V, with the thermal terms, it lies under a neighbouring minimum, and so is no barrier from that side.", "centre": "Si2", "centre's_charge": 1.37, "centre's_neighbours": [{"atoms": "Si2–O3", "group": "O(Si), which leaves", "length_ang": 1.806, "bond_order": 0.5, "charge": -1.02, "hydrogen_bonds_accepted": 1}, {"atoms": "Si2–O1", "group": "OH", "length_ang": 1.764, "bond_order": 0.59, "charge": -0.97, "hydrogen_bonds_accepted": 0, "angle_from_the_leaving_atom": 177}, {"atoms": "Si2–O7", "group": "OH", "length_ang": 1.758, "bond_order": 0.55, "charge": -0.77, "hydrogen_bonds_accepted": 1, "angle_from_the_leaving_atom": 87}, {"atoms": "Si2–H10", "group": "H", "length_ang": 1.488, "bond_order": 0.84, "charge": -0.24, "angle_from_the_leaving_atom": 89}, {"atoms": "Si2–H11", "group": "H", "length_ang": 1.49, "bond_order": 0.83, "charge": -0.24, "angle_from_the_leaving_atom": 90}], "other_changing_bonds": [{"atoms": "O5–H19", "length_ang": 1.204, "bond_order": 0.42}, {"atoms": "O7–H19", "length_ang": 1.206, "bond_order": 0.41}]}, "intermediate 1", "saddle 2", "the products' complex"], "barrier_at_25_C_kJ_per_mol": {"ωB97M-V": 86.4, "PBE0-D3(BJ)": 77.4, "r²SCAN-D4": 70.2, "LC-ωPBE-D3(BJ)": 84.9, "CCSD(T)": 94.2, "ωB97M-V in C-PCM": 91.3}}, "net_reaction": {"about": "That bond's reaction with the neutral reagent, between separate molecules in the continuum with no explicit water, each at 1 mol/L but for water, which is pure. Against eight measured equilibria, ωB97M-V's net reactions are 28 kJ/mol (109%) too favourable for the four in which HF replaces a borate's OH, and 6 (47%) off on average for the rest.", "smiles": "O + O[SiH2]O[SiH3] >> O[SiH2]O + O[SiH3]", "free_energy_at_25_C_kJ_per_mol": {"ωB97M-V": 5.0, "PBE0-D3(BJ)": 5.5, "r²SCAN-D4": 4.5, "LC-ωPBE-D3(BJ)": 6.6, "CCSD(T)": 7.5, "ωB97M-V in C-PCM": 5.8}, "energy_without_thermal_terms_by_ωB97M-V_kJ_per_mol": 17.2}, "other_saddles_or_held_points": {"about": "These are the structures' own B3LYP-D4 energies, with no thermal terms, above the reactants' complex. None is on the paths above.", "list": [{"between": ["the products' complex", "intermediate 2"], "is_a_saddle": true, "energy_kJ_per_mol": 83.5, "changing_bonds_ang": ["Si–O 1.85", "O–H 1.54", "O–H 1.03", "O–H 1.23", "O–H 1.55", "O–H 1.03", "O–H 1.20"]}]}, "starts_in_the_search": 9720, "doubts": ["Some of these results are doubtful; see the notes after them."], "series": ["Si–OSiH₃, with OH or H on the centre, in which what changes is the number of H groups on the centre", "SiH₂(OH)–OSiH₃ with each etchant"], "structures_ang": {"the separate cluster": ["O -1.043 -1.173 1.556", "Si -1.150 -0.812 -0.051", "O 0.194 -0.055 -0.597", "Si 1.267 1.188 -0.461", "H -0.417 -1.856 1.844", "H -1.301 -2.042 -0.856", "H -2.314 0.089 -0.155", "H 2.068 1.238 -1.705", "H 2.157 0.955 0.702", "H 0.539 2.468 -0.278"], "the reactants' complex": ["O 0.951 0.080 1.756", "Si -0.631 0.103 2.207", "O -1.623 0.204 0.907", "Si -2.343 1.091 -0.278", "O 0.772 0.435 -2.432", "O 1.809 -2.119 0.581", "O 0.082 -2.030 -1.507", "O 1.651 1.852 -0.262", "H 1.466 1.260 0.504", "H -0.980 -1.145 2.918", "H -0.801 1.302 3.054", "H -3.687 1.517 0.180", "H -2.477 0.241 -1.482", "H -1.529 2.289 -0.594", "H 0.073 0.958 -2.852", "H 1.305 -0.772 1.354", "H 1.659 -2.924 1.100", "H 1.171 -2.173 -0.180", "H 0.260 -1.119 -1.858", "H -0.830 -2.000 -1.180", "H 2.613 1.968 -0.265", "H 1.086 0.983 -1.669"], "saddle 1": ["O -0.459 -0.542 -0.774", "Si -1.294 0.352 0.430", "O -1.525 -1.119 1.428", "Si -2.836 -2.045 1.696", "O 3.872 -0.639 -0.138", "O 1.883 0.313 -1.660", "O 1.295 2.586 -1.113", "O -1.034 1.894 -0.520", "H -0.432 -1.486 -0.558", "H -2.769 0.516 0.249", "H -0.481 0.976 1.506", "H -3.915 -1.303 2.409", "H -2.452 -3.209 2.537", "H -3.429 -2.568 0.432", "H 3.606 -0.754 0.788", "H 4.162 -1.521 -0.421", "H 2.610 -0.057 -1.084", "H 1.022 -0.107 -1.351", "H 1.694 1.480 -1.384", "H 1.755 2.909 -0.321", "H -1.572 1.960 -1.324", "H 0.299 2.365 -0.829"], "intermediate 1": ["O 0.698 1.188 -1.370", "Si 1.139 -0.448 -1.137", "O 0.888 -0.175 0.667", "Si 2.071 -0.352 1.800", "O -1.299 2.559 -0.157", "O -1.393 0.519 1.401", "O -2.449 -1.512 0.229", "O -0.058 -1.666 -1.042", "H 0.698 1.419 -2.311", "H 1.312 -0.668 -2.654", "H 2.568 -0.790 -0.821", "H 2.597 -1.740 1.839", "H 1.464 -0.033 3.116", "H 3.210 0.572 1.561", "H -2.025 2.669 -0.790", "H -0.564 2.123 -0.666", "H -0.409 0.221 1.143", "H -1.521 1.361 0.836", "H -1.966 -0.217 0.987", "H -1.607 -1.634 -0.287", "H -0.220 -2.064 -1.911", "H -3.134 -1.332 -0.433"], "saddle 2": ["O 0.704 1.184 -1.380", "Si 1.136 -0.448 -1.180", "O 0.843 -0.166 0.683", "Si 2.041 -0.348 1.819", "O -1.291 2.616 -0.178", "O -1.355 0.518 1.417", "O -2.458 -1.576 0.255", "O -0.070 -1.642 -1.073", "H 0.716 1.442 -2.314", "H 1.356 -0.672 -2.679", "H 2.536 -0.787 -0.777", "H 2.554 -1.739 1.834", "H 1.429 -0.031 3.131", "H 3.167 0.581 1.559", "H -2.011 2.721 -0.819", "H -0.566 2.155 -0.673", "H -0.259 0.177 1.072", "H -1.511 1.344 0.870", "H -1.941 -0.200 1.034", "H -1.624 -1.658 -0.274", "H -0.238 -2.053 -1.934", "H -3.159 -1.416 -0.396"], "the products' complex": ["O -0.524 -1.971 -1.050", "Si -1.891 -1.058 -1.101", "O 1.067 -1.125 0.977", "Si 0.571 -1.192 2.559", "O 1.735 1.236 -0.050", "O -1.586 0.525 -1.458", "O -0.818 2.104 0.563", "O 0.904 1.093 -2.624", "H 0.112 -1.755 -0.321", "H -2.704 -1.609 -2.203", "H -2.591 -1.115 0.206", "H -0.029 -2.532 2.747", "H 1.718 -1.016 3.484", "H -0.438 -0.139 2.840", "H 1.394 -0.252 0.617", "H 2.604 1.644 0.081", "H -0.013 0.856 -2.358", "H -1.371 1.131 -0.691", "H 0.143 1.900 0.497", "H -1.091 1.753 1.425", "H 1.577 1.202 -1.031", "H 1.232 0.320 -3.109"], "saddle 3": ["O 0.734 0.552 -0.088", "Si -0.789 0.998 -0.639", "O -0.609 2.674 -0.728", "Si -0.817 4.038 0.154", "O 0.875 -2.662 -1.861", "O -0.510 -2.421 1.857", "O -1.172 -1.264 -0.592", "O 1.870 -1.827 0.583", "H 1.344 1.299 0.018", "H -1.865 0.869 0.361", "H -1.051 0.690 -2.053", "H -1.293 5.125 -0.736", "H -1.815 3.817 1.234", "H 0.468 4.455 0.773", "H 0.724 -3.618 -1.916", "H 1.394 -2.530 -1.036", "H -0.643 -1.855 2.632", "H 0.430 -2.284 1.599", "H -0.530 -1.773 -1.142", "H -1.064 -1.644 0.312", "H 2.779 -1.719 0.900", "H 1.541 -0.919 0.368"], "intermediate 2": ["O 0.766 0.455 -0.052", "Si -0.730 0.914 -0.671", "O -0.458 2.584 -0.833", "Si -0.708 3.998 -0.050", "O 0.717 -2.914 -1.608", "O -0.703 -2.338 1.957", "O -1.198 -1.233 -0.530", "O 1.755 -1.939 0.762", "H 1.390 1.193 0.032", "H -1.842 0.925 0.299", "H -0.957 0.585 -2.088", "H -1.167 5.024 -1.020", "H -1.738 3.839 1.010", "H 0.551 4.472 0.581", "H 1.199 -2.570 -2.375", "H 1.277 -2.687 -0.831", "H -0.831 -1.748 2.715", "H 0.255 -2.269 1.738", "H -0.578 -1.811 -1.040", "H -1.145 -1.585 0.393", "H 2.657 -1.873 1.111", "H 1.489 -1.022 0.499"], "saddle 4": ["O -3.266 1.133 -1.050", "Si -1.514 0.981 -0.908", "O 0.271 0.745 -0.778", "Si 1.342 0.123 -1.848", "O -0.148 -2.200 0.765", "O 1.277 1.440 1.611", "O -1.692 -0.542 -0.048", "O 1.682 -1.140 2.250", "H -3.705 1.452 -0.248", "H -1.388 2.192 -0.053", "H -1.427 0.914 -2.394", "H 2.693 0.148 -1.231", "H 1.384 0.911 -3.109", "H 1.014 -1.285 -2.206", "H 0.292 -2.656 0.029", "H 0.583 -1.797 1.353", "H 0.916 1.252 0.703", "H 2.079 1.964 1.464", "H -0.885 -1.348 0.341", "H -2.605 -0.850 0.066", "H 1.506 -1.278 3.193", "H 1.591 -0.159 2.099"]}, "notes_on_the_results": {"doubts": ["For saddle 3: the surface is so flat that the vibrations don't confirm it as a saddle."]}, "run_times": ["search by a learned potential (OrbMol-v2) plus a model of solvation, 2 runs (12 to 22 atoms): 287 to 1,052 s each on 16 vCPUs (AMD EPYC).", "convergence of saddles, with the descents to their ends, by B3LYP-D4 in C-PCM water, in PySCF, 5 runs (22 atoms): 369 to 530 s each on 8 vCPUs (AMD EPYC).", "relaxation of the lowest candidates by B3LYP-D4 in C-PCM water, in PySCF, 4 runs (22 atoms): 255 to 307 s each on 8 vCPUs (AMD EPYC, Intel Xeon).", "vibrations by B3LYP-D4 in C-PCM water, in PySCF, 8 runs (22 atoms): 263 to 426 s each on 16 vCPUs (AMD EPYC, Intel Xeon).", "def2-TZVPD single points in PySCF, in four functionals in SMD water, and in ωB97M-V also in C-PCM and a vacuum, 14 runs (3 to 22 atoms): 18 to 446 s each on 4 vCPUs (AMD EPYC, Intel Xeon).", "search by a learned potential (OrbMol-v2) plus a model of solvation, 4 runs (3 to 10 atoms): 10 to 256 s each on 4 vCPUs (AMD EPYC).", "relaxation of the lowest candidates by B3LYP-D4 in C-PCM water, in PySCF, 5 runs (3 to 12 atoms): 17 to 348 s each on 4 vCPUs (AMD EPYC).", "vibrations by B3LYP-D4 in C-PCM water, in PySCF, 5 runs (3 to 12 atoms): 7 to 235 s each on 4 vCPUs (AMD EPYC, Intel Xeon)."]}